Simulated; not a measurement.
{"material": "amorphous Sb₃₈Se₆₂", "nominal_atomic_percent": {"Sb": 38.0, "Se": 62.0}, "how_its_cells_were_made": "A learned potential (a NEP) cooled 6 melts of about 100 atoms (starting temperature 1200 K) at 0.7 to 2.1 K/ps, under 0.3 GPa, and another, PET-MAD, annealed them. VASP, in r²SCAN+rVV10 without spin, then relaxed each glass's atoms and volume at 0 K. The melts were cooled under a load, which was chosen to bring six trial glasses near their measured densities. So fast a quench leaves more disorder than a real glass has, and the composition may really crystallise or unmix.", "cell": "Number 6 of 6. One cell's values scatter about the glass's.", "atoms_in_the_cell": {"Sb": 38, "Se": 62}, "structure": {"method": "A learned potential's quench, last relaxed in r²SCAN+rVV10 by our DFT code.", "cubic_cell_side_angstrom": 14.499, "positions_angstrom": {"Sb": [[7.13, 9.07, 2.95], [10.95, 7.64, 2.08], [6.92, 1.81, 3.68], [2.24, 11.88, 6.09], [9.57, 10.63, 14.03], [9.99, 10.53, 5.31], [9.57, 13.6, 2.66], [6.77, 3.74, 8.33], [9.46, 3.86, 1.88], [1.54, 8.18, 6.81], [13.35, 12.92, 11.67], [4.42, 9.99, 8.8], [5.15, 0.03, 7.64], [2.68, 6.49, 13.41], [5.71, 6.22, 0.92], [3.54, 8.94, 2.39], [8.38, 5.11, 13.3], [0.95, 2.12, 14.35], [13.5, 2.79, 11.35], [13.99, 13.5, 4.36], [13.6, 5.61, 0.32], [6.64, 12.05, 11.1], [13.37, 0.87, 8.29], [4.14, 2.45, 12.02], [14.0, 6.47, 10.3], [3.58, 6.09, 9.38], [2.87, 0.86, 4.46], [9.26, 6.45, 7.23], [13.14, 5.7, 6.64], [6.68, 8.17, 11.67], [2.29, 3.59, 6.63], [3.54, 13.32, 14.2], [10.08, 13.21, 7.97], [13.82, 9.69, 4.39], [12.83, 9.37, 12.3], [8.45, 1.61, 10.43], [12.98, 2.97, 3.1], [7.77, 0.01, 13.82]], "Se": [[9.17, 6.76, 11.32], [11.71, 0.06, 6.44], [9.13, 6.04, 3.19], [10.85, 4.51, 6.53], [5.89, 5.16, 12.71], [7.17, 5.18, 6.24], [3.4, 9.59, 5.65], [3.98, 3.22, 4.67], [0.44, 10.86, 12.1], [8.17, 10.0, 10.54], [9.16, 11.0, 2.15], [4.51, 10.23, 11.41], [4.52, 8.46, 14.45], [9.56, 5.21, 9.52], [1.52, 4.06, 12.62], [14.35, 10.81, 6.71], [6.92, 3.37, 1.51], [13.91, 3.03, 5.47], [7.79, 9.13, 5.48], [2.11, 8.79, 9.27], [11.41, 11.26, 11.17], [0.89, 3.34, 2.15], [0.92, 11.45, 1.01], [12.59, 7.64, 8.51], [3.35, 5.19, 1.07], [8.32, 13.01, 6.05], [0.97, 13.64, 0.1], [5.14, 7.22, 3.57], [12.91, 0.4, 2.49], [11.26, 6.5, 14.25], [5.21, 10.86, 2.79], [6.65, 12.11, 13.74], [12.45, 11.68, 3.43], [7.03, 14.05, 2.26], [11.62, 1.28, 10.21], [7.25, 1.57, 7.0], [3.49, 6.3, 6.8], [6.74, 12.4, 7.74], [8.43, 8.31, 14.22], [2.21, 0.82, 11.24], [0.04, 4.51, 8.62], [9.51, 2.14, 3.89], [2.03, 0.85, 6.92], [12.28, 5.05, 11.64], [9.33, 2.81, 12.59], [14.17, 13.08, 9.21], [4.11, 3.45, 8.72], [5.93, 7.16, 9.24], [3.1, 12.28, 8.53], [5.97, 0.84, 10.89], [10.73, 10.73, 7.78], [10.21, 14.05, 0.23], [9.06, 13.79, 11.52], [0.59, 7.76, 14.27], [3.22, 13.22, 11.59], [12.89, 2.07, 13.78], [12.12, 10.14, 0.18], [4.84, 13.76, 5.12], [11.67, 8.4, 5.18], [13.17, 6.41, 2.79], [4.34, 1.29, 14.41], [1.61, 12.16, 3.18]]}}, "density": {"method": "The volume that VASP's r²SCAN+rVV10 gave after the learned potential's quench.", "known_error": "It was about 4% under the measured density in 32 chalcogenide glasses and films.", "g_per_cm3": 5.19}, "thermal_conductivity": {"method": "Calculated by the harmonic theory of Allen and Feldman, in r²SCAN+rVV10 without spin, by our plane-wave PAW DFT code. That relaxed the cell's atoms again at its volume, to 0.003 eV/Å, and found its force constants by perturbation theory, at 300 eV and Γ. They were interpolated to 4×4×4 wavevectors, with the long-ranged forces of the Born charges. A mode's diffusivity sums its couplings to the others by the heat flux, and we gave that sum's delta function a Gaussian's standard deviation of 0.33 meV, which is four spacings of the lower half of the modes. The modes have Bose–Einstein statistics, and the structure is frozen at every temperature. Anharmonicity, the long free paths of sound waves, any electrons' heat and a film's interfaces are left out.", "known_error": "It usually reads low, and it failed its check on changes. For about 35 chalcogenide glasses and films at room temperature, it gave a median of about 0.75 of the measured value, and 0.6 to 1.15 for eight in ten. Most bulk selenides read about 0.7, as did Ge₂Sb₂Te₅, the best-measured film, while one laboratory's films and two Te-rich glasses mostly read high. It followed the changes among bulk Ge–Ga–Se glasses, but among like tellurides it did worse than assuming none. Other temperatures are unchecked, and many such glasses soften or crystallise below 600 K.", "at_300_k_w_per_m_k": 0.172, "along_x_y_and_z_at_300_k_w_per_m_k": [0.167, 0.196, 0.152], "by_temperature_w_per_m_k": {"100 K": 0.153, "150 K": 0.164, "200 K": 0.168, "250 K": 0.171, "300 K": 0.172, "400 K": 0.173, "500 K": 0.174, "600 K": 0.174}}, "notes_on_the_results": {"remarks": ["3 of the 6 melts showed Bragg peaks at first, and ended amorphous only when cooled again, faster."]}, "run_times": ["r²SCAN+rVV10 relaxation, perturbation theory with a field and Allen–Feldman sums in our DFT code (100 atoms): 1,224 s on 16 vCPUs (AMD EPYC)."]}